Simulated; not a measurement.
{"reaction": "[TiO(H₂O)₅]²⁺ + C₆H₆O₃ ⇌ [Ti(C₆H₅O₃)(OH)(H₂O)₃]²⁺ + 2 H₂O", "what": "Exchange of hydroxide, oxide or water for C₆H₆O₃, to give Ti(IV) with 1 × maltolate, at a net charge of +2", "ligand": {"name": "maltolate", "as_a_neutral_molecule": "C₆H₆O₃", "SMILES_without_its_movable_protons,_and_with_its_donors_numbered": "Cc1occc(=[O:1])c1[O-:2]"}, "about": "An equilibrium in water at 25 °C and infinite dilution, of the sort that decides what wet etches, cleans and polishes dissolve and keep in solution. A complex here has one central atom, and is given in its lowest form found, with whatever number of bound waters that has. Ions and ligands are crossed to fill series, so many of these species would really precipitate, polymerise or react further, or form too slowly to be seen, and none of that is considered.", "series": ["Exchange of hydroxide, oxide or water for C₆H₆O₃, to give M(IV) with 1 × maltolate, at a net charge of +2", "Exchange of hydroxide, oxide or water for L, with a charge of 0, to give Ti(IV) with 1 × L, at a net charge of +2", "Exchange of hydroxide, oxide or water for C₆H₆O₃, to give Ti(IV) with n × maltolate, at a net charge of +2", "Exchange of hydroxide, oxide or water for C₆H₆O₃, to give Ti(IV) with 1 × maltolate, at a net charge of q"], "method": {"solvent": "There are two models of the water, both inside a continuum. The fuller one gives each solute 12 explicit outer waters, beyond any that are bound to its centre. The other has no outer waters. The continuum has no hydrogen bonds, and hydrates small or highly charged ions too weakly, so without outer waters a reaction that neutralises charge is often too favourable by many powers of ten.", "structures": "The learned potential OrbMol-v2, with a cheap continuum and corrections from DFT, searched the number of bound waters, the donors, the protons' places, the shape and the conformation. The lowest forms were then relaxed in B3LYP-D4 by PySCF, in C-PCM water with SMD's radii, with def2-SVP on H to F, def2-TZVP on heavier atoms (less the main groups' f functions), and diffuse functions on N, chalcogens and halogens. They were ranked by their free energy in ωB97M-V, the main method, less 8 kJ/mol for each bound water, which is our estimate of its gain from outer waters. The lowest was given outer waters, as were any close second and any likely form with one or two more bound waters, which may last only among outer ones. The lowest of those was then taken, by that method and the potential's vibrations, or by DFT's own where those were in doubt. It's used in every method. The model with no outer waters uses the form from which that cluster was begun, which needn't be its own lowest. Except under its clusters, a species is described below as it is with no outer waters.", "outer_waters": "The learned potential searched about 250 arrangements of the outer waters on that form, and B3LYP-D4 relaxed the whole of the likeliest cluster in which the solute keeps its protons and ligands. Its vibrations are from one-sided differences of DFT's forces, less the potential's estimate of their anharmonic error. A solute X has the chemical potential of X(H₂O)₁₂, less that of (H₂O)₁₂ at a twelfth of the liquid's concentration. One minimum so stands for the liquid's many arrangements. Bound waters may come off as it relaxes, which leaves more than 12 outer ones, and those further ones are subtracted at water's own chemical potential. The solute's conformation isn't searched again among the waters, so it may keep an inner hydrogen bond that they would really open. A free ligand, or an ion with only water's ligands, usually has the mean of two or three independent searches. Any CCSD(T) value with outer waters is ωB97M-V's, plus what CCSD(T) changes in the reaction without them, in which each proton is for this counted as H₃O⁺ less H₂O. There is none if a species has another form among the waters.", "free_energies": "All methods share the terms for nuclear motion: a rigid rotor with B3LYP-D4's unscaled harmonic vibrations, from differences of its forces, with Grimme's free-rotor entropy for modes under about 100 cm⁻¹. Small imaginary wavenumbers, which waters' nearly free turns often give, count as real. The terms include the spin's multiplicity and the symmetry number, which for a complex and its clusters is that of its donors on the nearest ideal polyhedron, halved if it's chiral and its ligand isn't. A linear complex has the whole molecule's, if that is larger. Other forms, conformers and orbital degeneracy aren't counted. Solutes are at 1 mol/L, and water is the pure liquid.", "stand_ins": "So it searched again, with a closed-shell element standing in for the centre, for the outer waters of [TiO(H₂O)₅]²⁺, and for the outer waters of [Ti(C₆H₅O₃)(OH)(H₂O)₃]²⁺. DFT relaxed both results with the real element, and the second was taken if it was clearly lower or a new form.", "energies": "Final energies are single points by PySCF, in the def2-TZVPD basis with density fitting, in SMD's continuum of water at 25 °C, with SMD18's radii for Br and I and at least 2 Å for each metal. Elements past Kr have def2's scalar-relativistic core potentials, and there is no other relativity, no spin–orbit coupling and no counterpoise correction. The second continuum is C-PCM, with 1.2 times the van der Waals radii (1.32 Å for H, and at least 2.4 Å for metals) and no surface tensions. The values in a vacuum are on the same structures. There most ions with two or more negative charges don't bind their last electrons, which only the basis holds in. CCSD(T) is a composite estimate of its basis limit in a vacuum, with ωB97M-V's solvation energy added: Hartree–Fock in quadruple zeta, MP2's correlation extrapolated from triple and quadruple zeta (both by PySCF), and Psi4's DLPNO-CCSD(T) less its local MP2 in triple zeta, with its normal cut-offs, but for a tight one on pairs and looser ones on triples. The bases are jun-cc-pV(n+d)Z for H, B to F and Al to Cl, cc-pwCVnZ for the d block, and aug-cc-pwCVnZ less its highest diffuse shell for the heavier p block, with core potentials from Cu on. The d block's outer cores and the heavier p block's d shells are correlated, and other cores are frozen. On 14 small reactions of ours, the local approximation was 0.014 eV (0.6% of their mean size) from canonical CCSD(T) on average, and at most 0.04 eV (3%), and bound every complex a little too weakly. The local approximation can err more for a metal's oxo ions than for other species. On seven such reactions it was within 0.04 eV of canonical CCSD(T) for four, and off by 1.0, 2.2 and 2.3 powers of ten for the rest, the last being for HMnO₄'s pKa with no outer waters, which it puts at −2.0 against the canonical −4.3 (about 50% off).", "water": "With outer waters, a water molecule's chemical potential is the step from (H₂O)₁₂ to (H₂O)₁₃, by the means of about 16 searches of each. Without them, it's that of one molecule in the continuum, at 55.34 mol/L.", "properties": "Charges, spins and Wiberg's bond orders are of ωB97M-V's orbitals in SMD, in intrinsic atomic orbitals that are built on the free atoms' Hartree–Fock orbitals. The frontier levels are that calculation's too, where the lowest empty one is often a diffuse state, and the dipole is about the centre of mass.", "tests": "Of 464 species that were searched again with twice the starts, 13 came out over 14 kJ/mol lower with outer waters, which is 2.5 powers of ten in a constant, and 13 as much higher. The largest fall was 25 kJ/mol. Of 925 searches of outer waters on ions that had several, 1 ended over 25 kJ/mol above their middle one, or the lower of two. Such a stray is left out, but wouldn't be noticed in a complex with a ligand, which nearly always has only one. In 189 reactions with no outer waters, ωB97M-V/def2-QZVPPD was 2.9 kJ/mol from the main method on average (4.2% of their free energies' mean size). In 189 reactions with no outer waters, ωB97M-V by Psi4 was 0.9 kJ/mol from the main method on average (1.3% of their free energies' mean size).", "runs": "The runs below include those on rival forms, whose warnings needn't apply to the forms that are used."}, "results": [{"model": "with 12 outer waters", "equation": "[TiO(H₂O)₅]²⁺ + C₆H₆O₃ ⇌ [Ti(C₆H₅O₃)(OH)(H₂O)₃]²⁺ + 2 H₂O", "known_error": "We found too few measured constants of this sort to check it. As a rough guide, this is the check of our binding constants. Against 553 binding constants that were measured, or follow from measured constants, ωB97M-V's values with 12 outer waters were 2.5 powers of ten off on average (50% of their mean size), with a mean error of +1.8.", "scatter": "Independent searches of one solute's outer waters scatter by about 6 kJ/mol, which here is a standard deviation of about 1.4 in the value.", "log₁₀ K of exchange": {"ωB97M-V": 5.8, "PBE0-D3(BJ)": 8.2, "r²SCAN-D4": 9.5}}, {"model": "with no outer waters", "equation": "[TiO(H₂O)₅]²⁺ + C₆H₆O₃ ⇌ [Ti(C₆H₅O₃)(OH)(H₂O)₃]²⁺ + 2 H₂O", "known_error": "We found too few measured constants of this sort to check it. As a rough guide, this is the check of our binding constants. Against 553 binding constants that were measured, or follow from measured constants, ωB97M-V's values with no outer waters were 9.3 powers of ten off on average (185% of their mean size), with a mean error of +9.3.", "log₁₀ K of exchange": {"ωB97M-V": 3.2, "PBE0-D3(BJ)": 5.0, "r²SCAN-D4": 6.4, "LC-ωPBE-D3(BJ)": 2.5}, "in_another_continuum": {"ωB97M-V in C-PCM": 5.4}}], "free_energy's_parts_kJ_per_mol": {"ωB97M-V energy in a vacuum": -165.5, "ωB97M-V SMD solvation": 158.5, "B3LYP-D4 nuclear motion, with spin and symmetry": -11.2, "total with no outer waters": -18.3, "ωB97M-V change to the model with outer waters": -15.0, "total with 12 outer waters": -33.3}, "species": [{"species": "[TiO(H₂O)₅]²⁺", "spin": "singlet", "coordination_number": 6, "shape": "octahedral", "opposite_each_other": ["H₂O and H₂O", "H₂O and H₂O", "H₂O and O"], "bonds_to_the_centre": [{"donor": "O", "B3LYP-D4_lengths_Å": [1.616], "ωB97M-V_bond_orders": [2.12]}, {"donor": "H₂O", "B3LYP-D4_lengths_Å": [2.069, 2.074, 2.078, 2.078, 2.309], "ωB97M-V_bond_orders": [0.4, 0.4, 0.39, 0.39, 0.18]}], "ωB97M-V_charges_e": {"Ti": 1.46, "H₂O, on average": 0.22, "O": -0.54}, "most_positive_proton": {"on": "O", "ωB97M-V_charge_e": 0.457, "B3LYP-D4_bond_length_Å": 0.972}, "ωB97M-V_levels_eV": {"highest filled": -12.238, "lowest empty": -0.121}, "ωB97M-V_dipole_D": 10.23, "ωB97M-V_SMD_solvation_energy_kJ_per_mol": -983.9, "CCSD_T1_diagnostic": 0.0226, "B3LYP-D4_zero_point_energy_kJ_per_mol": 331.2, "symmetry_number": 4, "searched": {"relaxations by the learned potential": 264, "constitutions ranked by DFT": 16, "forms that DFT began to relax": 6}, "other_forms": [{"form": "[Ti(OH)₂(H₂O)₄]²⁺", "spin": "singlet", "shape": "octahedral", "donors": {"H₂O": 4, "OH": 2}, "free_energy_above_it_with_no_outer_waters_kJ_per_mol": {"ωB97M-V": 10.5, "PBE0-D3(BJ)": 5.5, "r²SCAN-D4": -2.2, "LC-ωPBE-D3(BJ)": 15.5}}, {"form": "[TiO(H₂O)₆]²⁺", "spin": "singlet", "shape": "pentagonal bipyramidal", "donors": {"O": 1, "H₂O": 6}, "free_energy_above_it_with_no_outer_waters_kJ_per_mol": {"ωB97M-V": 32.3, "PBE0-D3(BJ)": 35.7, "r²SCAN-D4": 27.1, "LC-ωPBE-D3(BJ)": 39.4}}], "forms_compared_with_outer_waters": {"about": "Each is from its own search, and as DFT left it. Their free energies are by ωB97M-V and the learned potential's vibrations, and are unsure by about 10 kJ/mol. ", "forms": [{"form": "[TiO(H₂O)₅]²⁺", "spin": "singlet", "shape": "octahedral", "donors": {"H₂O": 5, "O": 1}, "free_energy_kJ_per_mol": 0}, {"form": "[Ti(OH)₂(H₂O)₄]²⁺", "spin": "singlet", "shape": "octahedral", "donors": {"H₂O": 4, "OH": 2}, "free_energy_kJ_per_mol": 2}, {"form": "[TiO(H₂O)₆]²⁺", "spin": "singlet", "shape": "pentagonal bipyramidal", "donors": {"H₂O": 6, "O": 1}, "free_energy_kJ_per_mol": 41}]}, "its_clusters_with_outer_waters": [{"hydrogen_bonds_given_to_the_outer_waters": 9, "hydrogen_bonds_taken_from_them": 2, "ωB97M-V_charge_on_them_e": 0.73, "B3LYP-D4_bonds_to_the_centre_Å": {"O": [1.625], "H₂O": [2.032, 2.038, 2.077, 2.08, 2.508]}, "ωB97M-V_chemical_potential_less_that_with_no_outer_waters_kJ_per_mol": -43.9}, {"hydrogen_bonds_given_to_the_outer_waters": 10, "hydrogen_bonds_taken_from_them": 2, "ωB97M-V_charge_on_them_e": 0.79, "B3LYP-D4_bonds_to_the_centre_Å": {"O": [1.629], "H₂O": [2.034, 2.04, 2.065, 2.065, 2.54]}, "ωB97M-V_chemical_potential_less_that_with_no_outer_waters_kJ_per_mol": -38.7}]}, {"species": "C₆H₆O₃", "spin": "singlet", "the_ligands'_movable_protons_are_on": {"phenolic O": 1}, "most_positive_proton": {"on": "O", "ωB97M-V_charge_e": 0.414, "B3LYP-D4_bond_length_Å": 0.978}, "ωB97M-V_most_negative_donor's_charge_e": -0.65, "ωB97M-V_levels_eV": {"highest filled": -8.84, "lowest empty": 0.68}, "ωB97M-V_dipole_D": 6.13, "ωB97M-V_SMD_solvation_energy_kJ_per_mol": -30.5, "CCSD_T1_diagnostic": 0.0155, "B3LYP-D4_zero_point_energy_kJ_per_mol": 293.5, "symmetry_number": 1, "searched": {"relaxations by the learned potential": 132, "constitutions ranked by DFT": 2, "forms that DFT began to relax": 2}, "its_clusters_with_outer_waters": [{"hydrogen_bonds_given_to_the_outer_waters": 1, "hydrogen_bonds_taken_from_them": 3, "ωB97M-V_charge_on_them_e": -0.08, "ωB97M-V_chemical_potential_less_that_with_no_outer_waters_kJ_per_mol": 12.6}, {"hydrogen_bonds_given_to_the_outer_waters": 1, "hydrogen_bonds_taken_from_them": 4, "ωB97M-V_charge_on_them_e": -0.12, "ωB97M-V_chemical_potential_less_that_with_no_outer_waters_kJ_per_mol": 14.4}, {"hydrogen_bonds_given_to_the_outer_waters": 1, "hydrogen_bonds_taken_from_them": 3, "ωB97M-V_charge_on_them_e": -0.07, "ωB97M-V_chemical_potential_less_that_with_no_outer_waters_kJ_per_mol": 21.1}]}, {"species": "[Ti(C₆H₅O₃)(OH)(H₂O)₃]²⁺", "spin": "singlet", "coordination_number": 6, "shape": "distorted octahedral", "opposite_each_other": ["H₂O and H₂O", "H₂O and phenolic O of C₆H₅O₃", "OH and carbonyl O of C₆H₅O₃"], "bonds_to_the_centre": [{"donor": "phenolic O of C₆H₅O₃", "B3LYP-D4_lengths_Å": [1.876], "ωB97M-V_bond_orders": [0.87]}, {"donor": "carbonyl O of C₆H₅O₃", "B3LYP-D4_lengths_Å": [2.069], "ωB97M-V_bond_orders": [0.43]}, {"donor": "OH", "B3LYP-D4_lengths_Å": [1.753], "ωB97M-V_bond_orders": [1.28]}, {"donor": "H₂O", "B3LYP-D4_lengths_Å": [2.07, 2.074, 2.075], "ωB97M-V_bond_orders": [0.4, 0.41, 0.38]}], "ωB97M-V_charges_e": {"Ti": 1.53, "C₆H₅O₃": -0.09, "H₂O, on average": 0.25, "OH": -0.18}, "most_positive_proton": {"on": "O", "ωB97M-V_charge_e": 0.458, "B3LYP-D4_bond_length_Å": 0.973}, "ωB97M-V_levels_eV": {"highest filled": -9.444, "lowest empty": -0.878}, "ωB97M-V_dipole_D": 10.66, "ωB97M-V_SMD_solvation_energy_kJ_per_mol": -794.2, "CCSD_T1_diagnostic": 0.0227, "B3LYP-D4_zero_point_energy_kJ_per_mol": 498.3, "symmetry_number": 1, "searched": {"relaxations by the learned potential": 176, "constitutions ranked by DFT": 32, "forms that DFT began to relax": 9}, "other_forms": [{"form": "[TiO(C₆H₆O₃)(H₂O)₄]²⁺", "spin": "singlet", "shape": "octahedral", "donors": {"phenolic O of C₆H₆O₃": 1, "H₂O": 4, "O": 1}, "the_ligands'_movable_protons_are_on": {"carbonyl O": 1}, "free_energy_above_it_with_no_outer_waters_kJ_per_mol": {"ωB97M-V": 9.4, "PBE0-D3(BJ)": 9.4, "r²SCAN-D4": 14.5, "LC-ωPBE-D3(BJ)": 6.7}}], "B3LYP-D4_harmonic_wavenumbers_cm⁻¹": "41 55 67 86 112 118 133 144 161 175 187 195 200 212 220 237 279 286 320 327 340 346 373 381 399 448 459 504 534 539 563 565 638 647 660 673 757 768 784 848 865 947 978 1032 1066 1106 1217 1272 1292 1368 1393 1414 1414 1492 1549 1564 1572 1579 1589 1660 3039 3115 3173 3237 3256 3715 3716 3721 3795 3796 3797 3801", "B3LYP-D4_atoms_Å": "Ti 0.000 0.000 0.000; C -1.287 3.406 3.310; C -0.439 3.504 2.101; O 0.040 4.738 1.840; C 0.819 5.012 0.789; C 1.200 4.061 -0.113; C 0.732 2.742 0.099; O 0.969 1.714 -0.636; C -0.099 2.489 1.238; O -0.479 1.212 1.349; H -1.633 2.375 3.450; H -0.716 3.724 4.197; H -2.159 4.074 3.213; H 1.101 6.065 0.748; H 1.835 4.319 -0.960; O -1.697 0.558 -1.045; O 0.537 -0.713 -1.874; O -0.558 -1.491 0.733; O 1.910 -0.436 0.680; H -2.438 0.966 -0.564; H -2.073 -0.031 -1.723; H 0.830 -1.636 -1.974; H 1.047 -0.172 -2.501; H -0.551 -2.228 1.364; H 2.194 -1.360 0.786; H 2.670 0.073 0.350", "forms_compared_with_outer_waters": {"about": "Each is from its own search, and as DFT left it. Their free energies are by ωB97M-V and the learned potential's vibrations, and are unsure by about 10 kJ/mol. ", "forms": [{"form": "[Ti(C₆H₅O₃)(OH)(H₂O)₃]²⁺", "spin": "singlet", "shape": "octahedral", "donors": {"carbonyl O of C₆H₅O₃": 1, "phenolic O of C₆H₅O₃": 1, "H₂O": 3, "OH": 1}, "free_energy_kJ_per_mol": 0}, {"form": "[TiO(C₆H₆O₃)(H₂O)₄]²⁺", "spin": "singlet", "shape": "octahedral", "donors": {"phenolic O of C₆H₆O₃": 1, "H₂O": 4, "O": 1}, "the_ligands'_movable_protons_are_on": {"carbonyl O": 1}, "free_energy_kJ_per_mol": 10}]}, "its_clusters_with_outer_waters": [{"hydrogen_bonds_given_to_the_outer_waters": 7, "hydrogen_bonds_taken_from_them": 1, "ωB97M-V_charge_on_them_e": 0.65, "B3LYP-D4_bonds_to_the_centre_Å": {"phenolic O of C₆H₅O₃": [1.9], "carbonyl O of C₆H₅O₃": [2.1], "OH": [1.801], "H₂O": [1.991, 2.006, 2.084]}, "ωB97M-V_chemical_potential_less_that_with_no_outer_waters_kJ_per_mol": -58.3}], "the_first_cluster's_B3LYP-D4_atoms_Å": "Ti 0.000 0.000 0.000; C -1.750 3.258 3.269; C -0.812 3.437 2.135; O -0.387 4.707 1.948; C 0.458 5.051 0.972; C 0.961 4.148 0.082; C 0.554 2.796 0.217; O 0.910 1.817 -0.529; C -0.349 2.463 1.283; O -0.663 1.169 1.344; H -2.058 2.208 3.344; H -1.269 3.565 4.212; H -2.642 3.890 3.126; H 0.685 6.118 0.979; H 1.647 4.465 -0.704; O -1.663 0.335 -1.072; O 0.796 -0.568 -1.734; O -0.459 -1.595 0.700; O 1.872 -0.323 0.858; H -2.538 0.361 -0.570; H -1.830 -0.145 -1.953; H 0.615 -1.514 -2.063; H 0.850 0.044 -2.526; H 0.183 -2.260 1.066; H 2.017 -1.262 1.138; H 2.656 -0.062 0.287; O 0.377 -2.972 -2.573; H -0.529 -3.254 -2.305; H 1.027 -3.502 -2.051; O -2.239 -0.941 -3.263; H -1.510 -1.028 -3.914; H -2.351 -1.853 -2.905; O 3.394 1.741 -2.879; H 2.587 1.423 -3.341; H 4.103 1.683 -3.537; O -3.030 -2.474 0.466; H -3.292 -3.089 1.168; H -2.102 -2.205 0.673; O -3.927 0.121 0.225; H -3.933 0.578 1.080; H -3.766 -0.830 0.437; O 2.366 -4.024 -1.018; H 2.692 -4.933 -1.101; H 3.113 -3.435 -1.317; O 4.308 -2.319 -1.778; H 4.329 -2.191 -2.739; H 4.180 -1.414 -1.403; O -2.293 -3.405 -2.013; H -2.795 -4.174 -2.322; H -2.639 -3.191 -1.112; O 1.712 -2.970 1.379; H 1.960 -3.495 2.154; H 1.995 -3.475 0.572; O 3.917 0.211 -0.719; H 4.701 0.584 -0.289; H 3.728 0.799 -1.501; O 0.974 0.857 -3.941; H 0.685 0.086 -4.488; H 0.286 1.532 -4.045; O 0.029 -1.493 -4.895; H 0.293 -2.174 -4.236; H 0.022 -1.931 -5.759"}], "run_times": ["a search by a learned potential (OrbMol-v2, with a cheap continuum), with single points by B3LYP-D4 in C-PCM water in PySCF, 3 runs (3 to 20 atoms): 18 to 161 s each on 8 vCPUs (AMD EPYC, Intel Xeon).", "relaxation of the likeliest forms by B3LYP-D4 in C-PCM water, in PySCF, 2 runs (17 to 20 atoms): 244 to 337 s each on 8 vCPUs (AMD EPYC).", "a search by a learned potential (OrbMol-v2, with a cheap continuum), with single points and forces by B3LYP-D4 in C-PCM water in PySCF, 2 runs (20 to 32 atoms): 174 to 1,721 s each on 8 vCPUs (AMD EPYC, Intel Xeon).", "relaxation of the likeliest forms by B3LYP-D4 in C-PCM water, in PySCF, 2 runs (3 to 15 atoms): 17 to 198 s each on 4 vCPUs (AMD EPYC, Intel Xeon).", "vibrations by B3LYP-D4 in C-PCM water, in PySCF (3 atoms): 5 s on 4 vCPUs (AMD EPYC).", "def2-TZVPD single points in PySCF, in four functionals in SMD water, and in ωB97M-V also in C-PCM and a vacuum, 7 runs (3 to 20 atoms): 11 to 858 s each on 4 vCPUs (AMD EPYC, Intel Xeon).", "vibrations by B3LYP-D4 in C-PCM water, in PySCF, 7 runs (15 to 29 atoms): 159 to 1,799 s each on 16 vCPUs (AMD EPYC, Intel Xeon).", "a search for forms with more bound waters by a learned potential (OrbMol-v2, with a cheap continuum), with single points by B3LYP-D4 in C-PCM water in PySCF, 2 runs (20 to 32 atoms): 55 to 140 s each on 8 vCPUs (AMD EPYC).", "a search of outer waters by a learned potential (OrbMol-v2, with a cheap continuum), 11 runs (51 to 65 atoms): 520 to 1,818 s each on 32 vCPUs (AMD EPYC, Intel Xeon).", "relaxation with outer waters by B3LYP-D4 in C-PCM water, in PySCF, 15 runs (51 to 56 atoms): 577 to 1,693 s each on 16 vCPUs (AMD EPYC, Intel Xeon).", "a search of outer waters by a learned potential (OrbMol-v2, with a cheap continuum), with a closed-shell stand-in for the centre, 8 runs (53 to 65 atoms): 1,218 to 2,131 s each on 32 vCPUs (AMD EPYC, Intel Xeon).", "def2-TZVPD single points in PySCF, in three functionals in SMD water, 9 runs (51 to 56 atoms): 1,061 to 1,744 s each on 16 vCPUs (AMD EPYC, Intel Xeon).", "vibrations with outer waters by B3LYP-D4 in C-PCM water, in PySCF, 13 runs (51 to 62 atoms): 1,224 to 4,669 s each on 32 vCPUs (AMD EPYC, Intel Xeon).", "relaxation of the likeliest forms by B3LYP-D4 in C-PCM water, in PySCF (29 atoms): 1,295 s on 16 vCPUs (AMD EPYC).", "def2-TZVPD single points in PySCF, in four functionals in SMD water, and in ωB97M-V also in C-PCM and a vacuum, 4 runs (26 to 29 atoms): 948 to 1,771 s each on 8 vCPUs (AMD EPYC, Intel Xeon).", "relaxation with outer waters by B3LYP-D4 in C-PCM water, in PySCF, 4 runs (62 to 65 atoms): 664 to 3,193 s each on 32 vCPUs (AMD EPYC, Intel Xeon).", "def2-TZVPD single points in PySCF, in three functionals in SMD water, 2 runs (62 to 65 atoms): 1,805 to 2,177 s each on 32 vCPUs (AMD EPYC)."]}